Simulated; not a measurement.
{"formula": "LiN3", "space_group": "C2/m", "property": "the elastic constants, and the bulk, shear and Young's moduli", "method": {"name": "small strains, starting from the crystal as relaxed in revPBE+D3", "program": "our DFT code", "run_in": "revPBE+D3", "as_run": ["Our DFT code strained the relaxed crystal, in revPBE+D3."], "by_quantity": ["bulk modulus: revPBE+D3, Hill's mean"], "in_general": "The cell is strained slightly along each independent direction, its atoms are relaxed, and the elastic constants are read from the stresses, in the ground state's own method and magnetic order. The moduli are Hill's means for a dense polycrystal at 0 K. They say how a perfect crystal gives at first, and nothing of when it yields or breaks. Our DFT code, VASP or ABINIT gives the forces and stresses, and our own scripts fit the constants to them. Outside our DFT code they also relax the atoms, and they correct VASP's stress for its cutoff."}, "notes": ["Our DFT code strained the relaxed crystal, in revPBE+D3."], "caution": "Some of these results are doubtful; see the notes after them.", "values": {"bulk_modulus_in_GPa": 41, "shear_modulus_in_GPa": 15, "Young's_modulus_in_GPa": 40}, "structure": {"cell": {"a": 5.569, "b": 3.294, "c": 4.98, "beta": 106.85}, "sites": [["Li", "2a", 0, 0, 0], ["N", "2d", 0, 0.5, 0.5], ["N", "4i", 0.3933, 0, 0.2575]], "relaxed_in": "revPBE+D3", "starting_structure": "a calculated one from the Materials Project"}, "notes_on_the_results": {"notes": ["Elastic constants in GPa (atoms relaxed under strains of about 1%, x along a and y in the plane of a and b): C₁₁ = 67.0, C₁₂ = 19.6, C₁₃ = 17.7, C₂₂ = 58.1, C₂₃ = 26.1, C₃₃ = 167, C₄₄ = 3.1, C₅₅ = 15.4, C₆₆ = 21.2, C₁₅ = 10.0, C₂₅ = 0.1, C₃₅ = 24.5, C₄₆ = −4.8.", "A polycrystal, by Hill's mean: bulk modulus 40.6 GPa, shear modulus 14.9 GPa, Young's modulus 39.9 GPa, Poisson's ratio 0.34. The crystal is so anisotropic that the mean is only a rough guide, since Reuss's and Voigt's bounds put the shear modulus between 6.7 and 23.2 GPa."]}, "run_times": {"this_calculation": ["Our DFT code, revPBE+D3 relaxation in a fixed cell for the elastic constants, 9 runs (4 atoms, 405 k-points): from 3 s (1 step) to 6 s (4 steps) on 4 vCPUs (AMD EPYC), summing to 46 s."]}}